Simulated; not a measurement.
{"formula": "Th2BeSiC", "space_group": "P2_1/m", "property": "optical response and colour of a metal", "method": {"name": "r²SCAN", "program": "dft", "known_error": "In our tests on 21 metals, its reflectance near 633 nm missed the measured one by 4 percentage points in the median, but by 19 to 28 in copper, TiN and AuAl₂, and in an earlier test by 38 in VN."}, "notes": ["The spectrum is that of independent particles, without local fields or spin–orbit coupling. The free electrons' damping isn't calculated, but taken as 0.1 eV. The transitions between bands are smeared by 0.1 eV, and their lifetimes, which would smooth peaks and dips, are left out.", "A reflectance is a flat surface's at normal incidence, and the colour is that of its mirror reflection in daylight. They and ε are means over polarisations. The film is free-standing and has that mean ε, and the sunlight is AM1.5G. The sphere is far smaller than the wavelength, and a value for a range is a mean over photon energy.", "The lowest plasmon is taken as the first energy at which ε₁ rises through zero with an ε₂ under 2, or under 5 if that zero is sharp. The strongest peak of energy loss can lie far higher. Over 8 eV ε₁ often grazes zero, so the plasmon can be many eV wide, and another zero could have counted. Its energy hasn't been tested against measurement."], "structure": {"cell": {"a": 6.407, "b": 3.864, "c": 8.393, "beta": 108.55}, "sites": [["Th", "2e", 0.2088, 0.25, 0.3909], ["Th", "2e", 0.2262, 0.25, 0.9642], ["Be", "2e", 0.543, 0.25, 0.7514], ["Si", "2e", 0.6633, 0.25, 0.2977], ["C", "2e", 0.8286, 0.25, 0.8245]], "relaxed_in": "r²SCAN", "starting_structure": "a calculated one from the Alexandria database"}, "values": {"unscreened_plasma_energy_of_free_electrons_eV": 2.37, "least_unscreened_plasma_energy_over_polarisations_eV": 2.3, "polarisation_of_plasmon_and_onset": "none, as they are those of the mean ε", "lowest_plasmon_eV": 15.08, "interband_onset_eV": null, "reflectance_percent": {"450 nm": 40, "550 nm": 43, "633 nm": 49, "650 nm": 49}, "permittivity_at_633_nm": {"ε1": 1.9, "ε2": 17}, "interband_ε2": {"0.5 eV": 42, "0.75 eV": 43, "1 eV": 32, "1.25 eV": 23, "1.5 eV": 19, "2 eV": 16, "3 eV": 12, "5 eV": 7.3}, "colour_CIELAB": {"L*": 72, "a*": 2, "b*": 4, "C*": 4}, "sunlight_absorbed_by_an_opaque_piece_percent": 50, "daylight_through_a_10_nm_film_percent": 32, "width_of_hyperbolic_range_eV": 0.0, "absorption_of_a_small_sphere_in_water_um2_per_um3": {"400 to 700 nm": 16, "700 to 1350 nm": 6.2}, "mean_interband_ε2_from_800_to_2500_nm": 31}, "ground_state": {"method": "r²SCAN", "program": "dft", "energy_above_hull_meV_per_atom": 0, "magnetic_order": "none"}, "notes_on_the_results": {"notes": ["The free electrons' plasma energy is 2.37 eV (2.4 along a, 2.4 along b and 2.3 perpendicular to the ab plane). The mean ε₁ first rises through zero at 0.36 eV, but with an ε₂ of 54 that is too damped to count as a plasmon. The lowest zero that is sharp, or has little loss, is the plasmon at 15.08 eV.", "The mean ε₂ of the transitions between bands is already over 1 at 0.3 eV, the lowest energy that is looked at, so no onset is given. A clear window, in which it stays under 1 just above the plasmon, is looked for only where the plasmon lies under 5 eV.", "At 633 nm, depending on the polarisation, the reflectance runs from 45 to 51%, a contrast of 6 points.", "The absorption of a small sphere of it in water has no strong, clear peak between 0.5 and 5 eV, but rises to 62 μm² per μm³ by 5 eV. The sphere's plasmon needs ε₁ near −3.5 and a small ε₂.", "From 3.43 eV to 5.37 eV, ε₁ is negative for one polarisation and positive for another, and that is the widest of several such stretches. But to count as hyperbolic it has to be larger in size than ε₂ in both, and no such range is 0.05 eV wide. Within that stretch it comes nearest at 4.80 eV, where ε is −1.6 + 7.6i nearly perpendicular to the bc plane and 1.9 + 8.2i at 4° from c."]}, "run_times": {"this_property": ["r²SCAN single point with independent-particle optics (10 atoms, 288 k-points, 144-point k-mesh for the optics, 140 bands, k·p interpolation between the k-points): 61 s on 4 vCPUs (AMD EPYC)."]}}